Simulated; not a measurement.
{"formula": "Sc2TaB6", "space_group": "P6/mmm", "property": "plasma frequency and Fermi velocity", "method": {"name": "r²SCAN", "program": "The DFT code and BoltzTraP2 26.3.1", "known_error": "In our tests on 28 metals, its plasma frequencies missed the measured ones by 13% in the median and were mostly too high, most of all in the magnets Fe and FeSn, at 1.7 and 2.6 times the measured."}, "notes": ["BoltzTraP2 interpolated the bands from 190 irreducible k-points. The sums over the Fermi surface are at 300 K, without spin–orbit coupling. The plasma frequency is Drude's, unscreened. All electrons are taken to have one mean free path λ, which isn't calculated. Correlations that make electrons heavier are left out."], "structure": {"cell": {"a": 5.385, "c": 3.422}, "sites": [["Sc", "2c", "1/3", "2/3", 0], ["Ta", "1a", 0, 0, 0], ["B", "6k", 0.3306, 0, 0.5]], "relaxed_in": "r²SCAN", "starting_structure": "a calculated one from the Alexandria database"}, "values": {"plasma_frequency_eV": 5.08, "rms_fermi_velocity_1e5_m_per_s": 7.51, "resistivity_times_mean_free_path_1e-16_ohm_m2": 14.5, "lowest_plasma_frequency_eV": 5.04, "highest_plasma_frequency_eV": 5.1, "resistivity_times_mean_free_path_along_best_axis_1e-16_ohm_m2": 14.2, "resistivity_times_mean_free_path_along_worst_axis_1e-16_ohm_m2": 15.1}, "ground_state": {"method": "r²SCAN", "program": "dft", "energy_above_hull_meV_per_atom": 0, "magnetic_order": "none"}, "notes_on_the_results": {"notes": ["The plasma frequency is 5.10 eV in the ab plane and 5.04 along c, with a root mean square of 5.08. On their own k-mesh, these sums have 0.17 states per eV and atom at the Fermi level.", "The resistivity times λ is 14.2 × 10⁻¹⁶ Ω m² in the ab plane and 15.1 along c, with a harmonic mean of 14.5."]}, "run_times": {"this_property": ["r²SCAN single point with band energies, 2 runs (9 atoms, 768 k-points): 6 s (bands at 190 k-points) and 13 s (bands at 96 k-points) on 4 vCPUs (AMD EPYC).", "r²SCAN single point with band energies (9 atoms, 768 k-points, bands at 320 k-points): 6 s on 16 vCPUs (AMD EPYC).", "BoltzTraP2, band interpolation and Boltzmann transport, 2 runs (9 atoms, 3 bands): 8 s (96 irreducible k-points) and 8 s (190 irreducible k-points) on 4 vCPUs (Intel Xeon).", "Together these used 3.9 vCPU-minutes."]}}